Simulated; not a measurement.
{"formula": "UO2", "space_group": "Fm-3m", "property": "the elastic constants, and the bulk, shear and Young's moduli", "method": {"name": "small strains, starting from the crystal as relaxed in LDA", "program": "our DFT code", "run_in": "LDA", "as_run": ["Our DFT code strained the relaxed crystal, in LDA."], "in_general": "The cell is strained slightly along each independent direction, its atoms are relaxed, and the elastic constants are read from the stresses, in the ground state's own method and magnetic order. The moduli are Hill's means for a dense polycrystal at 0 K. They say how a perfect crystal gives at first, and nothing of when it yields or breaks. Our DFT code, VASP or ABINIT gives the forces and stresses, and our own scripts fit the constants to them. Outside our DFT code they also relax the atoms, and they correct VASP's stress for its cutoff.", "caveats": ["The ground state's runs didn't search the filling of the open d or f shell, so a state of lower energy, perhaps with a gap, may have been missed."]}, "notes": ["Our DFT code strained the relaxed crystal, in LDA."], "values": {"bulk_modulus_in_GPa": 237, "shear_modulus_in_GPa": 104, "Young's_modulus_in_GPa": 273}, "structure": {"cell": {"a": 5.318}, "sites": [["U", "4a", 0, 0, 0], ["O", "8c", 0.25, 0.25, 0.25]], "relaxed_in": "LDA", "starting_structure": "a measured one from the Crystallography Open Database"}, "notes_on_the_results": {"notes": ["Elastic constants in GPa (atoms relaxed under strains of about 2%): C₁₁ = 418, C₁₂ = 146, C₄₄ = 87.3.", "A polycrystal, by Hill's mean: bulk modulus 237 GPa, shear modulus 104 GPa, Young's modulus 273 GPa, Poisson's ratio 0.31."]}, "run_times": {"this_calculation": ["Our DFT code, LDA relaxation in a fixed cell for the elastic constants, 2 runs (3 atoms, 20×20×20 k-mesh, spin-polarised, 3 steps): 17 to 51 s each on 16 vCPUs (AMD EPYC).", "Our DFT code, LDA relaxation in a fixed cell for the elastic constants (3 atoms, 20×20×20 k-mesh, spin-polarised, 1 step): 6 s on 4 vCPUs (AMD EPYC).", "Together these used 19 vCPU-minutes."]}}